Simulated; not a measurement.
{"formula": "TiO2", "space_group": "C2/m", "property": "point defect", "of": {"defect": "interstitial O"}, "method": {"name": "r²SCAN supercell at one k-point, searched from several starting structures in PBEsol, relaxed in VASP, given its energies by single points in our DFT code, corrected for its size, and set against HSE06's band edges", "program": "VASP 6.6.1 for the supercells' structures, with our DFT code for their energies, our DFT code for the band edges and the permittivity, and pydefect 0.10.1 for the correction", "known_error": "This sort of defect wasn't checked systematically, but donors' levels deeper than 0.1 eV were 0.4 eV from measured ones on average, and anion vacancies' 0.6 eV; formation energies were 0.5 eV off for Schottky and Frenkel pairs, nearly all in halides, and a like calculation of neutral oxygen vacancies was 0.8 eV off. All those tests but the oxygen vacancies' had VASP's energies for the supercells, and not our DFT code's. The cells weren't relaxed again in our DFT code, which would usually change the energies only slightly. A capture's relaxation and emission peak are more sensitive to that."}, "notes": ["Charges from +4 to −2 were calculated, in a supercell of 96 atoms whose images lie 9.9 Å apart. There, at one mean-value k-point, away from Γ, VASP relaxed 19 defect structures with PBEsol, and then, with r²SCAN, the best at each charge that the defect held. A relaxation stops, often at its first step in the second functional, once it is predicted to gain under 4 meV more in the first or 8 meV in the second, and that gain is counted. One that runs out of steps may have up to 50 meV left. The size correction (after Kumagai and Oba) uses a static permittivity of 26 to 32 by axis.", "The remaining notes are on the crystal's structure and ground state.", "In a wide-gap oxide of Ti, V, Nb, Ta, Mo or W, the gap in r²SCAN is typically 0 to 15% below the measured edge of absorption, by our tests."], "caution": "Some of these results are doubtful; see the notes after them.", "structure": {"cell": {"a": 12.187, "b": 3.733, "c": 6.561, "beta": 107.01}, "sites": [["Ti", "4i", 0.1007, 0, 0.2097], ["Ti", "4i", 0.1944, 0, 0.7827], ["O", "4i", 0.0583, 0, 0.8705], ["O", "4i", 0.133, 0, 0.5036], ["O", "4i", 0.264, 0, 0.1531], ["O", "4i", 0.3615, 0, 0.7942]], "relaxed_in": "r²SCAN", "starting_structure": "a calculated one from the Materials Project"}, "values": {"host_band_gap_eV": 4.38, "stable_charges": [3, 2, 1, 0, -2], "transition_levels": [{"charges": "+3/+2", "above_valence_band_eV": 0.91, "below_conduction_band_eV": 3.47}, {"charges": "+2/+1", "above_valence_band_eV": 1.34, "below_conduction_band_eV": 3.04}, {"charges": "+1/0", "above_valence_band_eV": 1.7, "below_conduction_band_eV": 2.67}, {"charges": "0/-2", "above_valence_band_eV": 2.79, "below_conduction_band_eV": 1.58}], "formation_energy_with_fermi_level_at_valence_band_top_eV": {"+3": -1.54, "+2": -0.63, "+1": 0.71, "0": 2.42, "-1": 5.89, "-2": 8.0}, "formation_energy_with_fermi_level_in_mid_gap_eV": 2.42, "growth_for_these_energies": {"favours_the_defect": "most", "chemical_potentials_from_elements_at_0_K_eV": {"O": -1.1}, "in_equilibrium_with": ["O₂ gas at 1000 K and 1 bar"]}, "opposite_growth": {"chemical_potentials_from_elements_at_0_K_eV": {"O": -3.98}, "in_equilibrium_with": ["solid Ti₅O₉"], "adds_to_formation_energy_eV": 2.88}, "unpaired_electrons": {"+3": 1, "+2": 0, "+1": 1, "0": 0, "-2": 0}, "capture_of_a_carrier": {"charge_before": 1, "captures": "electron", "zero_phonon_line_eV": 2.67, "relaxation_energy_eV": null, "mean_phonon_energy_meV": null, "huang_rhys_factor": null, "classical_barrier_to_nonradiative_capture_eV": null, "emission_peak_if_radiative_eV": null, "emission_width_at_300_K_eV": null}}, "ground_state": {"method": "r²SCAN", "program": "our DFT code", "energy_above_hull_meV_per_atom": 0, "magnetic_order": "none"}, "notes_on_the_results": {"notes": ["Aligned by the mean electrostatic potential, HSE06's valence-band top lies 0.63 eV below r²SCAN's, and its conduction-band bottom 0.57 eV above r²SCAN's, whose gap is 3.18 eV with the supercell's settings. Unless it is said below, a deep level stays put while those edges move, so its depth changes by that edge's shift.", "The formation energies and levels are from single points in our DFT code with r²SCAN, at the same k-point, on the structures that VASP relaxed: the perfect cell's and the defect's at charges of +4, +3, +2, +1, 0, −1 and −2. The elements' energies are our DFT code's too, as the chemical potentials are. The structures, the spins, the orbitals that decide which states count and the relaxation that follows a capture are VASP's. So are r²SCAN's own gap and band edges above, and the energy by which the perfect crystal traps a carrier, which therefore compares only roughly with the energies here.", "The level (0/−2) takes more than one electron at once (negative U), and there the charge −1 lies 0.68 eV higher.", "At a charge of −2, it has 2 Ti at 1.88 Å. At a charge of 0, it has 1 O at 1.49 Å, and one O atom has moved 0.8 Å away from it. At a charge of +1, with one unpaired electron and 88% of the atoms' spin on two O, it has 1 O at 1.34 Å. At a charge of +2, it has 2 O at 1.46 Å. At a charge of +3, with one unpaired electron and 82% of the atoms' spin on three O, it has 2 O at 1.36 Å.", "At a charge of +4 it or the atoms near it can rearrange, but the best such structure that was found misses being stable by 0.26 eV where it comes nearest: it has 2 O at 1.39 Å, and 2 O atoms have moved 0.7 to 0.8 Å towards it.", "From its element at 0 K, whatever else that would form, it costs 1.10 eV less.", "At a charge of +1 the defect can capture an electron from the conduction-band bottom, which frees 2.67 eV. The energy that the atoms then give to phonons is uncertain, since before they move the captured carrier may lie partly in a band, so it isn't given, and nor is what follows from it. Any error in HSE06's gap passes into these energies.", "These numbers aren't settled, and are only for information. With the Fermi level at the valence-band top, the formation energy came out at −1.28 eV at a charge of +4.", "O₂ is taken as no richer than at 1000 K and 1 bar, and all else is at 0 K. With the Fermi level less than 0.51 eV above the valence-band top, or less than 0.38 eV below the conduction-band bottom, its energy is below zero, so it would form until it had pushed the Fermi level back.", "By this method, the last hole at a charge of +3 is bound hardly more deeply, if at all, than one that traps itself in the perfect crystal, which gains 0.63 eV with its self-interaction avoided. So it may belong or pass to the host, and that charge may not be stable. Each charge's spin was chosen in PBEsol, at a k-point that splits degenerate levels, so a higher one may be the true one. Only its likeliest places were calculated, so a lower one may have been missed. Only the nearest neighbours are listed, so longer bonds may be left out. In such a compound of Ti, HSE06's gap may be too wide as well as too narrow, and the levels' depths err with it. The edges' error also passes into the formation energies of charged states, and of those with a shallow or localised carrier.", "Another form of this crystal is 2 meV per atom lower, so this one may be unstable to a distortion that this supercell can't hold."]}, "run_times": {"this_property": ["Our DFT code, r²SCAN single point, 9 runs: from 7 s (12 atoms, 72 k-points) to 2.3 min (97 atoms, 1 k-point, spin-polarised, charged cell) on 4 vCPUs, summing to 11 min.", "Our DFT code, HSE06 single point with band energies (12 atoms, 36 k-points, bands at 6 k-points): 52 s on 16 vCPUs (AMD EPYC).", "Our DFT code, r²SCAN single point with band energies (12 atoms, 135 k-points, bands at 4 k-points): 7 s on 4 vCPUs (AMD EPYC).", "Our DFT code, r²SCAN DFPT Γ-point phonons, permittivity and Born charges with their ground state (12 atoms, 72 k-points, further k-points of its own for the field's response): 17 s on 16 vCPUs (AMD EPYC).", "pydefect, finite-size charge corrections, 22 runs: 2 to 4 s each on 4 vCPUs, summing to 47 s.", "Its runs, timed or not, include those on the perfect crystal, and any on an element, but not those behind its hull of competing phases."]}}